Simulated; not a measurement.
{"material": "Ca(111) on TiSi₂(111) (C49 structure)", "family": "metal films on ceramics with which they would react", "design": {"metal": "Ca(111)", "substrate": "C49-TiSi2(111)"}, "interface": "Ca(111) on TiSi₂(111) (C49 structure)", "metal_structure": "fcc", "model": "A clean film on a clean face, at 0 K. It is strained to a common cell with at least six of its atoms to a layer, and never to a smaller one or a multiple of that, even where the two lattices match, so it usually meets the face at many different sites. The work of adhesion is the work to part them, or twice the metal's surface energy if that is less. The contact angle follows from it by the Young–Dupré equation.", "method": "r²SCAN+rVV10 with PAW at 450 eV, in the DFT code. The learned potential PET-MAD searched for the face's reconstruction and the film's placing, and DFT relaxed the lowest that it found, with the ceramic's lower half held and the film's outer layers rigid. There is no dipole correction. Each material's crystal and surface energy, and an insulator's band edges, were calculated once beforehand, and aren't among this design's timed runs.", "check_against_measurements": {"summary": "This method failed its check. On 45 pairs that would react, changes in the work of adhesion were 1.3 J/m² from those of liquid drops, mostly read at second hand, where 0.45 was allowed and predicting none gives 0.94. Under half of the large changes had the right sign. The drops' works were divided by 0.78, for temperature. A real drop lies on the products of its reaction, while this film lies on the unreacted crystal. The angle was not scored, and the height and any barrier are unchecked.", "properties": {}}, "work_of_adhesion_J_per_m2": 1.12, "work_to_part_J_per_m2": 2.24, "work_to_part_before_sides_relax_J_per_m2": 2.41, "work_to_part_by_PET_MAD_J_per_m2": 1.97, "given_back_as_sides_relax_J_per_m2": {"film": 0.07, "ceramic": 0.1}, "contact_angle_degrees": 0, "metal_surface_energy_J_per_m2": 0.56, "ceramic_surface_energy_mean_of_both_faces_J_per_m2": 1.95, "first_layer_above_highest_ceramic_atom_angstrom": 1.91, "first_layer_to_nearest_ceramic_atom": {"Ca–Si": {"least_angstrom": 2.77, "mean_angstrom": 2.85, "film_atoms": 8, "film_atoms_near_the_least": 8, "near_means_within_angstrom": 0.35}, "Ca–Ti": {"least_angstrom": 3.33, "mean_angstrom": 3.58, "film_atoms": 8, "film_atoms_near_the_least": 6, "near_means_within_angstrom": 0.35}}, "in_the_top_angstrom_of_a_cell_of_the_bare_face": "3 Si and 1 Ti", "area_angstrom2": 102.9, "film_principal_strains": [0.0081, -0.0424], "angle_as_laid_between_film_shortest_in_plane_bond_and_face_shortest_repeat_degrees": 0.0, "k_mesh": [3, 2, 1], "crystals": ["TiSi₂ is indexed in Cmcm, with a = 3.521 Å, b = 13.469 Å, c = 3.562 Å, as DFT relaxed it. It started from the Materials Project's entry mp-1077503, which PET-MAD relaxed first."], "structure_relaxed_by_PET_MAD": {"cell_angstrom": [[-6.07, 4.929, 0.0], [-8.742, -9.859, 0.0], [0.0, 0.0, 31.922]], "elements": ["Si", "Si", "Si", "Ti", "Ti", "Ti", "Ti", "Ti", "Ti", "Si", "Si", "Si", "Si", "Si", "Si", "Si", "Si", "Si", "Si", "Si", "Si", "Ti", "Ti", "Ti", "Ti", "Ti", "Ti", "Si", "Si", "Si", "Si", "Si", "Si", "Si", "Si", "Si", "Si", "Si", "Si", "Ti", "Ti", "Ti", "Ti", "Ti", "Ti", "Si", "Si", "Si", "Si", "Si", "Si", "Si", "Si", "Si", "Si", "Si", "Si", "Ti", "Ti", "Ti", "Ti", "Ti", "Ti", "Si", "Si", "Si", "Si", "Si", "Si", "Si", "Si", "Si", "Ca", "Ca", "Ca", "Ca", "Ca", "Ca", "Ca", "Ca", "Ca", "Ca", "Ca", "Ca", "Ca", "Ca", "Ca", "Ca", "Ca", "Ca", "Ca", "Ca", "Ca", "Ca", "Ca", "Ca", "Ca", "Ca", "Ca", "Ca", "Ca", "Ca", "Ca", "Ca"], "positions_angstrom": [[-8.08, -6.868, 5.5], [-6.299, 2.991, 5.5], [-7.189, -1.939, 5.5], [-8.185, -4.316, 5.846], [-9.076, -9.245, 5.846], [-7.294, 0.614, 5.846], [-5.698, -6.085, 6.572], [-12.659, -6.085, 6.572], [-4.807, -1.156, 6.572], [-12.644, -3.538, 6.356], [-4.792, 1.391, 6.356], [-5.683, -3.538, 6.356], [-9.344, -0.308, 7.154], [-10.235, -5.237, 7.154], [-2.384, -0.308, 7.154], [-9.791, -2.762, 7.19], [-10.682, -7.691, 7.19], [-2.83, -2.762, 7.19], [-14.159, -4.496, 8.098], [-6.308, 0.433, 8.098], [-7.198, -4.496, 8.098], [-7.373, -1.949, 8.179], [-8.264, -6.878, 8.179], [-6.482, 2.98, 8.179], [-11.703, -3.685, 8.912], [-3.852, 1.244, 8.912], [-4.742, -3.685, 8.912], [-5.685, -6.065, 9.05], [-12.646, -6.065, 9.05], [-4.794, -1.136, 9.05], [-9.323, -2.85, 9.744], [-10.214, -7.779, 9.744], [-8.432, 2.079, 9.744], [-8.887, -0.384, 9.746], [-9.778, -5.313, 9.746], [-1.926, -0.384, 9.746], [-7.302, -7.036, 10.507], [-5.515, 2.828, 10.531], [-6.408, -2.1, 10.531], [-14.361, -4.472, 10.687], [-6.51, 0.454, 10.672], [-7.401, -4.466, 10.668], [-10.809, -1.306, 11.414], [-11.689, -6.242, 11.411], [-3.831, -1.322, 11.406], [-11.9, -3.69, 11.501], [-4.024, 1.237, 11.485], [-4.92, -3.677, 11.496], [-8.449, -0.469, 12.199], [-9.337, -5.394, 12.191], [-1.482, -0.47, 12.212], [-8.912, -2.926, 12.209], [-9.8, -7.858, 12.201], [-7.989, 1.999, 12.209], [-13.41, -4.624, 13.326], [-5.543, 0.279, 13.195], [-6.443, -4.638, 13.17], [-7.394, -7.023, 12.978], [-5.576, 2.867, 13.04], [-6.535, -2.09, 13.045], [-10.823, -3.864, 13.748], [-2.994, 1.077, 13.743], [-3.827, -3.871, 13.754], [-11.079, -1.302, 14.226], [-11.786, -6.243, 14.209], [-4.063, -1.339, 14.174], [-8.586, -2.986, 14.641], [-9.321, -7.902, 14.602], [-7.351, 1.875, 14.578], [-7.986, -0.519, 14.584], [-8.629, -5.455, 14.556], [-1.169, -0.535, 14.656], [-13.129, -2.503, 16.366], [-18.34, -11.142, 16.876], [-17.634, -7.277, 16.846], [-13.863, -6.241, 16.447], [-16.237, -0.062, 16.853], [-21.129, -8.722, 16.206], [-20.548, -4.898, 16.386], [-16.898, -3.716, 16.942], [-15.342, -2.076, 20.063], [-20.435, -10.686, 19.944], [-19.754, -7.0, 19.937], [-16.01, -5.779, 20.057], [-12.334, -4.531, 19.926], [-23.43, -8.235, 20.024], [-16.695, -9.465, 20.021], [-19.082, -3.304, 19.959], [-17.495, -1.682, 23.219], [-13.792, -0.45, 23.219], [-21.867, -6.612, 23.219], [-18.164, -5.379, 23.219], [-14.46, -4.147, 23.219], [-10.757, -2.915, 23.219], [-18.832, -9.076, 23.219], [-15.128, -7.844, 23.219], [-13.003, -2.504, 26.422], [-18.042, -11.13, 26.422], [-17.374, -7.433, 26.422], [-13.671, -6.201, 26.422], [-16.038, -0.039, 26.422], [-21.078, -8.666, 26.422], [-20.41, -4.969, 26.422], [-16.706, -3.736, 26.422]]}, "structure_relaxed_by_DFT": {"cell_angstrom": [[-6.07, 4.929, 0.0], [-8.742, -9.859, 0.0], [0.0, 0.0, 31.922]], "elements": ["Si", "Si", "Si", "Ti", "Ti", "Ti", "Ti", "Ti", "Ti", "Si", "Si", "Si", "Si", "Si", "Si", "Si", "Si", "Si", "Si", "Si", "Si", "Ti", "Ti", "Ti", "Ti", "Ti", "Ti", "Si", "Si", "Si", "Si", "Si", "Si", "Si", "Si", "Si", "Si", "Si", "Si", "Ti", "Ti", "Ti", "Ti", "Ti", "Ti", "Si", "Si", "Si", "Si", "Si", "Si", "Si", "Si", "Si", "Si", "Si", "Si", "Ti", "Ti", "Ti", "Ti", "Ti", "Ti", "Si", "Si", "Si", "Si", "Si", "Si", "Si", "Si", "Si", "Ca", "Ca", "Ca", "Ca", "Ca", "Ca", "Ca", "Ca", "Ca", "Ca", "Ca", "Ca", "Ca", "Ca", "Ca", "Ca", "Ca", "Ca", "Ca", "Ca", "Ca", "Ca", "Ca", "Ca", "Ca", "Ca", "Ca", "Ca", "Ca", "Ca", "Ca", "Ca"], "positions_angstrom": [[-8.08, -6.868, 5.5], [-6.299, 2.991, 5.5], [-7.189, -1.939, 5.5], [-8.185, -4.316, 5.846], [-9.076, -9.245, 5.846], [-7.294, 0.614, 5.846], [-5.698, -6.085, 6.572], [-12.659, -6.085, 6.572], [-4.807, -1.156, 6.572], [-12.644, -3.538, 6.356], [-4.792, 1.391, 6.356], [-5.683, -3.538, 6.356], [-9.344, -0.308, 7.154], [-10.235, -5.237, 7.154], [-2.384, -0.308, 7.154], [-9.791, -2.762, 7.19], [-10.682, -7.691, 7.19], [-2.83, -2.762, 7.19], [-14.159, -4.496, 8.098], [-6.308, 0.433, 8.098], [-7.198, -4.496, 8.098], [-7.373, -1.949, 8.179], [-8.264, -6.878, 8.179], [-6.482, 2.98, 8.179], [-11.703, -3.685, 8.912], [-3.852, 1.244, 8.912], [-4.742, -3.685, 8.912], [-5.685, -6.065, 9.05], [-12.646, -6.065, 9.05], [-4.794, -1.136, 9.05], [-9.323, -2.85, 9.744], [-10.214, -7.779, 9.744], [-8.432, 2.079, 9.744], [-8.887, -0.384, 9.746], [-9.778, -5.313, 9.746], [-1.926, -0.384, 9.746], [-7.277, -7.054, 10.515], [-5.49, 2.809, 10.538], [-6.382, -2.12, 10.536], [-14.358, -4.498, 10.68], [-6.502, 0.432, 10.665], [-7.391, -4.492, 10.664], [-10.813, -1.314, 11.422], [-11.699, -6.239, 11.426], [-3.843, -1.324, 11.419], [-11.883, -3.7, 11.508], [-4.0, 1.233, 11.491], [-4.89, -3.691, 11.498], [-8.433, -0.482, 12.199], [-9.323, -5.411, 12.211], [-1.472, -0.477, 12.23], [-8.894, -2.947, 12.219], [-9.782, -7.872, 12.214], [-7.98, 1.986, 12.216], [-13.352, -4.637, 13.299], [-5.5, 0.269, 13.188], [-6.389, -4.65, 13.167], [-7.384, -7.027, 12.992], [-5.587, 2.849, 13.052], [-6.509, -2.102, 13.05], [-10.809, -3.885, 13.757], [-2.986, 1.064, 13.75], [-3.819, -3.888, 13.775], [-11.043, -1.319, 14.223], [-11.825, -6.242, 14.23], [-4.017, -1.339, 14.161], [-8.57, -2.999, 14.67], [-9.282, -7.98, 14.623], [-7.358, 1.85, 14.621], [-7.977, -0.57, 14.591], [-8.62, -5.485, 14.615], [-1.204, -0.571, 14.716], [-13.131, -2.509, 16.375], [-18.291, -11.146, 16.888], [-17.628, -7.212, 16.853], [-13.915, -6.245, 16.487], [-16.234, -0.049, 16.859], [-21.139, -8.802, 16.228], [-20.554, -4.915, 16.375], [-16.87, -3.696, 16.939], [-15.338, -2.086, 20.047], [-20.431, -10.7, 19.937], [-19.765, -7.009, 19.925], [-16.006, -5.785, 20.039], [-12.334, -4.545, 19.913], [-23.422, -8.244, 20.022], [-16.686, -9.459, 19.995], [-19.079, -3.32, 19.938], [-17.49, -1.683, 23.198], [-13.787, -0.451, 23.198], [-21.861, -6.612, 23.198], [-18.158, -5.38, 23.198], [-14.455, -4.148, 23.198], [-10.752, -2.915, 23.198], [-18.826, -9.077, 23.198], [-15.123, -7.845, 23.198], [-12.998, -2.505, 26.402], [-18.037, -11.131, 26.402], [-17.369, -7.434, 26.402], [-13.666, -6.202, 26.402], [-16.033, -0.04, 26.402], [-21.072, -8.666, 26.402], [-20.404, -4.969, 26.402], [-16.701, -3.737, 26.402]]}, "work_of_adhesion_is_capped": "The calculated work to part is larger than the metal's own work of cohesion, so the work of adhesion is the latter. The work to part is the interface's, and a margin of under about 0.1 J/m² doesn't settle which would break first.", "notes_on_the_results": {"warnings": ["By PET-MAD's energies of known phases, these two would react, by 0.34 eV an atom. This is their contact before any new phase has grown."]}, "run_times": ["search of a film's placings with PET-MAD (104 atoms): 76 s on 16 vCPUs (AMD EPYC).", "r²SCAN+rVV10 relaxation of a slab, 5 runs (32 to 104 atoms): 28 to 304 s each on 16 vCPUs (AMD EPYC, Intel Xeon)."]}